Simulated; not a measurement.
{"formula": "Na2Tl3OsO6", "space_group": "C2/m", "property": "relaxed structure and formation energy", "method": {"name": "r²SCAN", "program": "our DFT code", "known_error": "On oxides and halides in our tests, it missed measured formation enthalpies by 0.07 eV per atom and volumes by 1% on average. Its competing phases and elements may have used any of our builds. Put on one zero, their energies agreed within 0.13 meV per atom in nine of ten, but about one magnetic run in fifty ended in another state."}, "notes": ["A learned potential took the relaxation's first steps, and DFT finished it. No distortion of lower symmetry was looked for, except any that an order of spins or orbitals brings, so the crystal may be unstable against one.", "The values with spin–orbit coupling rest on a further run, with no atom moved and the spins started along c. All the others leave it out. In our tests on six compounds, our DFT code and VASP differed by 0.01 eV per atom on average in the coupling's effect on the formation energy.", "The hull is built from a list of measured and predicted phases of these elements, in the same method. Most of those were relaxed by a learned potential and then loosely by DFT, which in a few left the potential's cell as it was.", "In our tests the cohesive energies of 22 transition metals missed by 0.4 eV per atom on average, and a compound carries its elements' errors in proportion.", "Without spin–orbit coupling, which lowers free atoms of Tl, Pb, Bi and Po, the cohesive energy is too high.", "The states at the Fermi level are averaged over about 0.1 eV.", "A label such as Tl1 counts that element's sites, in the structure's order.", "The formation energy is relative to bcc Na, hcp Tl, hcp Os and O₂ molecules.", "Our list of phases has no other structure of this formula, so none was compared.", "Without a U, r²SCAN can turn an insulating oxide or halide with moments into a metal.", "The magnetic orders were compared without spin–orbit coupling, which is strong on Os, and can change which is lowest.", "r²SCAN can give a metal moments that are too large, or that the real one lacks, and can choose the wrong order."], "structure": {"cell": {"a": 5.913, "b": 10.32, "c": 6.186, "beta": 105.23}, "sites": [["Na", "4g", 0, 0.1683, 0], ["Tl", "2c", 0, 0, 0.5], ["Tl", "4h", 0, 0.3309, 0.5], ["Os", "2b", 0, 0.5, 0], ["O", "4i", 0.3081, 0, 0.2146], ["O", "8j", 0.1915, 0.371, 0.1703]], "relaxed_in": "r²SCAN", "before_relaxation": {"source": "a calculated one from the Alexandria database", "space_group": "C2/m", "cell": {"a": 6.002, "b": 10.506, "c": 6.267, "beta": 105.48}, "sites": [["Na", "4g", 0, 0.1686, 0], ["Tl", "2c", 0, 0, 0.5], ["Tl", "4h", 0, 0.3324, 0.5], ["Os", "2b", 0, 0.5, 0], ["O", "4i", 0.3084, 0, 0.2122], ["O", "8j", 0.192, 0.3715, 0.1723]]}}, "values": {"formation_energy_eV_per_atom": -1.175, "energy_above_hull_meV_per_atom": 13, "cohesive_energy_eV_per_atom": 3.97, "band_gap_eV": 0.0, "states_at_fermi_level_per_eV_per_atom": 0.2, "unenhanced_sommerfeld_coefficient_mJ_per_K2_per_mol_of_atoms": 0.48, "density_g_per_cm3": 8.62, "volume_Å3_per_atom": 15.18, "magnetic_order": "ferromagnetic", "kind_of_order_is_decided_in_this_method": true, "net_moment_μB_per_formula_unit": 1.0, "formation_energy_with_spin_orbit_eV_per_atom": -1.143, "band_gap_with_spin_orbit_eV": 0.0, "states_at_fermi_level_with_spin_orbit_per_eV_per_atom": 0.21, "dimensions_of_bonding": 3, "is_polar": false, "nearest_neighbours_Å": {"Os–O": 1.88, "Na–O": 2.37, "Tl–O": 2.53}, "neighbours": {"Na": "6 O (2 at 2.37, 2 at 2.48 and 2 at 2.61 Å)", "Tl1": "6 O (4 at 2.70 and 2 at 2.85 Å) and 6 Tl (2 at 3.41 and 4 at 3.43 Å)", "Tl2": "4 O (2 at 2.53 and 2 at 2.61 Å) and 6 Tl at 3.39 to 3.49 Å", "Os": "6 O (4 at 1.88 and 2 at 1.96 Å) [OsO₆ octahedron]", "O1": "1 Os at 1.96 Å, 3 Tl (2 at 2.53 and 1 at 2.85 Å) and 2 Na at 2.61 Å", "O2": "1 Os at 1.88 Å, 2 Na at 2.37 and 2.48 Å and 2 Tl at 2.61 and 2.70 Å"}, "shortest_distances_of_other_pairs_Å": {"Na–Na": 3.4, "Na–Os": 3.42, "Na–Tl": 3.52, "Tl–Os": 3.55}, "lowest_mixture_of_other_formulas": [{"formula": "Na2OsO4", "space_group": "Pba2", "share_of_atoms": 0.467, "formation_energy_eV_per_atom": -1.529, "structure_is_by_analogy": true}, {"formula": "Tl2O", "space_group": "R-3m", "share_of_atoms": 0.25, "formation_energy_eV_per_atom": -0.664, "structure_is_from": "the Materials Project"}, {"formula": "Tl3OsO5", "space_group": "P3_1", "share_of_atoms": 0.15, "formation_energy_eV_per_atom": -0.978, "structure_is_by_analogy": true}, {"formula": "NaTlO2", "space_group": "R-3m", "share_of_atoms": 0.133, "formation_energy_eV_per_atom": -1.212, "structure_is_from": "the Materials Project"}], "energy_above_that_mixture_meV_per_atom": 13}, "notes_on_the_results": {"notes": ["Through its 6 O, Na shares edges with 3 Na, 2 Tl and 3 Os, and corners with 10 Tl. Through its 6 O, Tl1 shares edges with 4 Na, 4 Tl and 2 Os, and corners with 4 Na and 2 Os. Through its 4 O, Tl2 shares edges with 3 Tl and 2 Os, and corners with 8 Na. Through its 6 O, Os shares edges with 6 Na and 6 Tl, and corners with 2 Tl.", "It has no gap, as the valence and conduction bands overlap, by at least 0.36 eV.", "With spin–orbit coupling it has no gap, as the valence and conduction bands, of both spins together, overlap by at least 0.26 eV. Without it there is none, as they overlap by at least 0.36 eV. The two overlaps come from different k-points, so a change in them needn't all be the coupling's."]}, "run_times": {"relaxation_and_ground_state": ["The learned potential PET-MAD, first guess at the structure, which DFT may not use (12 atoms): 20 s on 4 vCPUs (AMD EPYC).", "Our DFT code, r²SCAN single point, 2 runs (12 atoms): 6 s (160 k-points, light settings) and 15 s (60 k-points, spin-polarised) on 4 vCPUs.", "Our DFT code, r²SCAN single point, 13 runs (spin-polarised): from 5 s (12 atoms, 180 k-points, light settings) to 47 s (24 atoms, 300 k-points) on 16 vCPUs, summing to 4.1 min.", "Our DFT code, r²SCAN relaxation, 2 runs (spin-polarised): 17 s (12 atoms, 240 k-points, 6 steps) and 77 s (24 atoms, 112 k-points, 11 steps) on 16 vCPUs (Intel Xeon).", "Our DFT code, r²SCAN single point with band energies, 5 runs (12 atoms, 600 k-points, spin-polarised): from 18 s (bands at 15 k-points) to 46 s (bands at 374 k-points) on 16 vCPUs, summing to 2.4 min.", "Our DFT code, r²SCAN single point with density of states (12 atoms, 5×5×5 k-mesh, 10×10×10 k-mesh for the density of states, spin-polarised): 16 s on 16 vCPUs (Intel Xeon).", "Our DFT code, r²SCAN+SOC single point with density of states (12 atoms, 5×5×5 k-mesh, 10×10×10 k-mesh for the density of states): 49 s on 16 vCPUs (Intel Xeon).", "Our DFT code, r²SCAN+SOC single point with band energies (12 atoms, 5×5×5 k-mesh, bands at 15 k-points): 25 s on 16 vCPUs (Intel Xeon).", "Together these used 2.6 vCPU-hours."]}}